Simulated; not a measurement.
{"formula": "KTlRuCl6", "space_group": "C2", "property": "electric field gradients and quadrupole couplings", "method": {"name": "r²SCAN+rVV10", "program": "dft", "known_error": "In our tests on 74 crystals, none a known magnet or with a U, 83 quadrupole couplings lay typically 10% from the measured ones, but small ones can be far off, and in four salts with nearly degenerate d orbitals Fe's Mössbauer splittings were mostly 1.6 to 3 times too large."}, "notes": ["The gradients are for atoms at rest. Vzz is the tensor's principal value of largest size. A coupling is the size of eQVzz/h, for the isotope's tabulated quadrupole moment Q (Stone, IAEA, INDC(NDS)-0833, 2021). A site's number counts its element's sites in the structure's order.", "Spin–orbit coupling is left out, which can move the gradients at and beside Tl. In our tests it moved some heavy elements' by next to nothing, and Bi's in Bi₂Se₃ by over half.", "We haven't compared a gradient at Tl with measurement, so the known error doesn't cover it.", "The gradients are those of the magnetic state, whose order, uneven filling of the orbitals or slight distortion can give a site a gradient or an asymmetry that the structure's symmetry forbids. Where it makes a site's atoms differ, the largest is given. An NQR line leaves out the hyperfine field of that order, which would split it.", "The remaining notes are on the crystal's structure and ground state.", "Without a U, the gap in r²SCAN+rVV10 of a compound with moments on an open d shell can be several times too narrow.", "The magnetic orders were compared without spin–orbit coupling, which is strong on Ru, and can change which is lowest.", "r²SCAN+rVV10 can choose the wrong magnetic order, or give one to a crystal that really has none."], "caution": "Some of these results are doubtful; see the notes after them.", "values": {"sites": {"K": {"Vzz_1e21_V_per_m2": -2.25, "asymmetry": 0.5, "isotope": "39K", "quadrupole_coupling_size_MHz": 3.28, "highest_NQR_line_MHz": 1.71}, "Tl": {"Vzz_1e21_V_per_m2": -7.23, "asymmetry": 0.06}, "Ru": {"Vzz_1e21_V_per_m2": 18.8, "asymmetry": 0.83, "isotope": "101Ru", "quadrupole_coupling_size_MHz": 209, "highest_NQR_line_MHz": 56.7}, "Cl1": {"Vzz_1e21_V_per_m2": 16.9, "asymmetry": 0.33, "Vzz_axis": "towards a neighbouring Ru", "isotope": "35Cl", "quadrupole_coupling_size_MHz": 33.5, "highest_NQR_line_MHz": 17.0}, "Cl2": {"Vzz_1e21_V_per_m2": 18.1, "asymmetry": 0.12, "Vzz_axis": "towards a neighbouring Ru", "isotope": "35Cl", "quadrupole_coupling_size_MHz": 35.7, "highest_NQR_line_MHz": 17.9}, "Cl3": {"Vzz_1e21_V_per_m2": 15.9, "asymmetry": 0.46, "Vzz_axis": "towards a neighbouring Ru", "isotope": "35Cl", "quadrupole_coupling_size_MHz": 31.5, "highest_NQR_line_MHz": 16.3}}}, "structure": {"cell": {"a": 8.097, "b": 10.029, "c": 6.699, "beta": 101.46}, "sites": [["K", "2a", 0, 0, 0], ["Tl", "2b", 0, 0.312, 0.5], ["Ru", "2a", 0, 0.5667, 0], ["Cl", "4c", 0.1537, 0.5673, 0.7382], ["Cl", "4c", 0.1744, 0.7288, 0.1819], ["Cl", "4c", 0.1798, 0.4034, 0.1739]], "relaxed_in": "r²SCAN+rVV10", "starting_structure": "a calculated one from the Alexandria database"}, "ground_state": {"method": "r²SCAN+rVV10", "program": "dft", "energy_above_hull_meV_per_atom": 100, "magnetic_order": "antiferromagnetic"}, "notes_on_the_results": {"notes": ["By Löwdin's projections, Cl1's p orbital along the axis of Vzz holds 1.62 electrons, and the two across it 1.89 each on average; Cl2's p orbital along the axis of Vzz holds 1.60 electrons, and the two across it 1.91 each on average; Cl3's p orbital along the axis of Vzz holds 1.62 electrons, and the two across it 1.89 each on average. These counts move charge from anions to cations, so they compare only between sites with like neighbours, and to about 0.03 electron. In our tests such counts followed large changes of a gradient, but not always those of about 10%.", "Where the asymmetry is near 1, Vzz's sign and axis say little.", "The remaining notes are on the crystal's structure and ground state.", "The crystal's relaxation began in space group P312 with 9 atoms in the primitive cell, and didn't keep that symmetry."]}, "run_times": {"this_property": ["r²SCAN+rVV10 single point with electric field gradients (18 atoms, 80 k-points, spin-polarised): 1.7 min on 16 vCPUs (Intel Xeon).", "r²SCAN+rVV10 single point (18 atoms, 80 k-points, spin-polarised): 1.7 min on 16 vCPUs (Intel Xeon).", "Together these used 55 vCPU-minutes."]}}